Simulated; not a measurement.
{"material": "amorphous SiO₂/largely crystalline HfO₂ with an oxide layer of 75% Nd and 25% Sm", "family": "dipole layers between amorphous silica and largely crystalline hafnia", "design": {"dopant": "Sm", "codopant": "Nd", "share": 75}, "added_cations_1e14_per_cm2": {"Nd": 5.44, "Sm": 1.81}, "method": "Learned potentials made this structure. NEP89 quenched the two films, and PET-MAD relaxed them, and then, with every mass set to 25 u, melted the middle of the stack at 5000 K, held it at 3200 K for 4.5 ps, cooled it to 1400 K in 9 ps and then to 100 K, and relaxed it. r²SCAN in our DFT code at 500 eV (PAW, Γ point, dipole correction) then relaxed it for up to 12 steps, towards 0.12 eV/Å. Atoms tagged 0 stayed where the potentials put them, and those tagged 2 moved as one body. The undoped stacks' and crystalline oxides' values were calculated beforehand in our DFT code, with the same PAW files. A threshold shift is the vacuum step of a blank, which is the same stack with a layer of HfO₂, less this stack's. The learned potential is poor for open 4f shells, so it melted La in place of Nd, and only the DFT relaxation tells the two apart. There Nd is trivalent, with its 4f electrons held in the core, so their levels are left out of the gap. The learned potential is poor for open 4f shells, so it melted Y in place of Sm, and only the DFT relaxation tells the two apart. There Sm is trivalent, with its 4f electrons held in the core, so their levels are left out of the gap.", "check_against_measurements": "This method missed its check: for six elements, differences between mean shifts were 0.32 V off, where 0.25 was allowed and predicting no change gives 0.44. That supports a large change's direction, and not its size. The other quantities are unchecked. No measured shift was compared for Nd. No measured shift was compared for Sm.", "limits": "There is no silicon channel, gate metal or fixed charge, and the layer was put at the interface by hand. The potentials have no explicit long-range electrostatics. PET-MAD's energies favour large dipoles more than r²SCAN's do, so it probably exaggerates differences between layers. The slab's free faces can set its gap. The melt's height is fixed by an assumed volume for each oxide, which the added thickness mostly repeats.", "note": "This is one small glass. Its step scatters from glass to glass by 0.6 to 1.2 V, depending on the layer, so only the mean of many is a prediction. A state's shares are as our DFT code divides it among the atoms, and another division would give other shares.", "caution": "Some of these results are doubtful; see the notes after them.", "zero_of_the_shifts": "The blank only adds HfO₂ to HfO₂, which should shift nothing, yet its vacuum step lies 0.26 ± 0.05 V from that of the stack with no layer, for an unknown cause. So the zero of these shifts is unsure by about that much, and those from the blank were mostly more negative than the measured ones.", "threshold_shift_of_all_cells_V": {"mean": -0.48, "standard_error": 0.07, "cells": 128, "mean_from_the_stack_with_no_layer": -0.215}, "r2SCAN": {"vacuum_step_hafnia_less_silica_eV": -1.582, "slab_gap_eV": 3.826, "highest_filled_state_shares": {"O": 0.94, "Si": 0.02, "Hf": 0.01, "Nd": 0.03, "Sm": 0.01}, "lowest_empty_state_shares": {"O": 0.47, "Si": 0.0, "Hf": 0.52, "Nd": 0.01, "Sm": 0.0}, "threshold_shift_V": -0.062, "largest_force_left_eV_per_angstrom": 1.543, "dopants": {"Nd": {"effective_coordination_number": 5.67, "oxygen_bond_angstrom": 2.416, "share_of_its_oxygens_on_Si": 0.28, "share_of_its_oxygens_on_Hf": 0.72}, "Sm": {"effective_coordination_number": 5.71, "oxygen_bond_angstrom": 2.355, "share_of_its_oxygens_on_Si": 0.33, "share_of_its_oxygens_on_Hf": 0.58}}, "Si_O_Si_bridges": 45, "oxygens_on_one_Si": 7, "O_O_bonds": 0}, "structure_from_the_learned_potentials": {"cell_angstrom": [10.5, 10.5, 29.0], "elements": "O Si Si O O Si Si O O Si O O Si O O O O O Si O O O O O O O O O Si O O Si O O O Si Si O O O Si O O O Si O O Si O O Si Si Si O Si O O O O Si O O Si Si Si O Si Si O O O O O O Hf O Hf Hf O O O O Hf Hf O Hf O O O O O O Hf Hf O O Hf Hf O O Hf O O Hf Hf O O O O Hf Hf O O Hf O O Hf O O O O O Hf O O Hf O Hf O Hf O O O O Hf O O O Hf O O O O Hf Nd Nd O O Nd O O O Nd O O O Sm Nd O O O O Nd Sm", "tags": "01110100000101101000111101010101000000001111011110100011100101011101100111221122212122111222121122112212222111121121112212121211122222121122112111111111111111111111", "positions_angstrom": [[0.079, 10.281, 7.53], [7.943, 0.86, 13.74], [7.202, 5.604, 10.85], [0.823, 3.672, 9.649], [1.404, 2.57, 7.326], [6.736, 3.214, 9.031], [5.028, 10.358, 6.894], [2.867, 2.865, 5.216], [10.083, 4.404, 7.55], [9.795, 4.608, 5.938], [2.537, 8.238, 8.298], [7.984, 2.559, 9.874], [1.362, 2.436, 5.705], [9.195, 8.902, 11.674], [4.437, 0.336, 10.837], [9.0, 10.304, 5.371], [7.882, 7.012, 10.375], [5.268, 10.115, 8.473], [1.043, 3.939, 8.126], [8.203, 4.44, 5.587], [8.698, 9.147, 9.062], [5.729, 6.066, 11.464], [2.374, 2.455, 14.047], [0.761, 8.814, 10.123], [4.459, 1.349, 6.591], [1.122, 9.848, 12.612], [0.972, 0.906, 5.314], [4.522, 8.173, 10.252], [0.024, 10.211, 5.892], [1.524, 4.57, 11.954], [4.045, 9.175, 6.361], [4.348, 2.012, 10.846], [6.815, 3.069, 7.37], [0.403, 8.743, 5.371], [2.076, 5.134, 7.731], [9.358, 0.05, 8.582], [3.682, 5.298, 7.953], [0.218, 3.483, 5.178], [10.279, 6.094, 5.488], [7.656, 1.917, 5.251], [4.418, 6.612, 10.699], [0.7, 7.219, 12.261], [8.023, 4.791, 11.95], [4.697, 2.549, 12.295], [0.621, 7.326, 6.111], [4.036, 5.552, 9.519], [2.639, 2.3, 10.854], [5.241, 9.634, 10.026], [6.718, 9.432, 10.672], [2.228, 7.192, 5.901], [0.341, 8.782, 11.736], [4.264, 2.882, 6.062], [7.805, 0.562, 6.116], [8.265, 0.832, 7.661], [9.02, 1.829, 10.894], [5.314, 2.559, 9.633], [6.839, 4.775, 9.475], [6.435, 10.212, 6.112], [4.238, 3.925, 7.319], [1.632, 6.172, 11.482], [4.31, 6.599, 7.2], [1.352, 6.376, 9.901], [3.308, 7.849, 6.91], [1.267, 3.169, 11.081], [1.153, 7.735, 8.983], [9.827, 0.836, 9.904], [7.058, 3.302, 5.799], [8.123, 8.606, 10.481], [3.223, 6.438, 11.818], [5.545, 3.432, 5.182], [0.199, 7.421, 7.696], [10.32, 2.599, 11.662], [4.604, 1.978, 17.736], [9.756, 1.972, 18.077], [4.227, 3.798, 22.296], [0.345, 3.801, 23.771], [5.427, 8.9, 19.541], [3.254, 5.617, 19.609], [5.642, 5.553, 21.814], [3.113, 5.548, 22.008], [2.787, 0.296, 23.819], [0.167, 8.036, 15.46], [6.891, 2.047, 23.397], [0.096, 5.566, 19.343], [8.364, 5.548, 22.009], [6.892, 9.046, 23.397], [6.743, 4.077, 19.642], [4.182, 7.329, 20.228], [1.891, 0.666, 19.441], [8.036, 7.296, 23.821], [5.596, 3.801, 23.769], [5.64, 2.051, 21.811], [3.363, 0.092, 17.128], [1.642, 9.045, 23.398], [7.183, 3.518, 16.793], [0.488, 6.028, 17.399], [1.641, 5.547, 23.399], [4.228, 7.298, 22.298], [9.961, 9.39, 17.87], [9.287, 6.984, 20.187], [1.641, 2.047, 23.397], [0.346, 0.3, 23.77], [2.458, 8.972, 17.886], [9.479, 3.798, 22.297], [9.478, 7.299, 22.297], [0.345, 7.302, 23.773], [0.391, 2.052, 21.813], [8.882, 5.458, 15.171], [9.759, 0.402, 20.172], [5.94, 2.12, 16.01], [7.45, 5.912, 19.944], [3.114, 9.047, 22.009], [1.567, 4.019, 19.171], [8.243, 3.308, 18.453], [8.037, 0.296, 23.819], [7.382, 0.369, 16.752], [8.432, 0.041, 18.542], [4.155, 3.809, 20.184], [2.786, 7.294, 23.821], [3.113, 2.049, 22.008], [6.231, 6.928, 18.872], [8.363, 9.048, 22.009], [6.294, 9.277, 15.851], [2.787, 3.797, 23.822], [1.622, 6.803, 19.717], [9.477, 0.298, 22.296], [9.403, 1.204, 14.374], [5.344, 2.188, 19.647], [4.67, 0.307, 20.121], [4.227, 0.298, 22.296], [5.595, 0.302, 23.77], [0.392, 5.552, 21.814], [8.364, 2.049, 22.007], [5.595, 7.301, 23.772], [9.425, 6.872, 16.392], [0.392, 9.051, 21.813], [5.131, 9.446, 17.646], [5.025, 7.643, 15.563], [6.892, 5.547, 23.398], [5.642, 9.051, 21.814], [4.821, 0.439, 15.477], [9.564, 3.829, 20.122], [8.037, 3.797, 23.821], [0.582, 2.033, 19.67], [5.988, 5.909, 16.691], [8.896, 3.781, 13.79], [7.61, 7.816, 16.438], [7.212, 9.976, 14.104], [2.443, 7.359, 16.055], [4.776, 3.654, 15.406], [7.054, 2.162, 14.258], [2.504, 9.756, 15.388], [2.523, 3.632, 16.682], [8.576, 5.432, 18.257], [7.316, 9.302, 19.496], [1.889, 1.429, 16.783], [0.996, 9.142, 19.516], [3.104, 0.468, 13.486], [2.481, 5.257, 15.026], [3.729, 5.606, 17.702], [8.158, 1.226, 12.111], [7.221, 1.677, 19.138], [0.195, 10.4, 15.815], [3.595, 4.1, 13.562]]}, "structure_after_r2SCAN": {"cell_angstrom": [10.5, 10.5, 29.0], "elements": "O Si Si O O Si Si O O Si O O Si O O O O O Si O O O O O O O O O Si O O Si O O O Si Si O O O Si O O O Si O O Si O O Si Si Si O Si O O O O Si O O Si Si Si O Si Si O O O O O O Hf O Hf Hf O O O O Hf Hf O Hf O O O O O O Hf Hf O O Hf Hf O O Hf O O Hf Hf O O O O Hf Hf O O Hf O O Hf O O O O O Hf O O Hf O Hf O Hf O O O O Hf O O O Hf O O O O Hf Nd Nd O O Nd O O O Nd O O O Sm Nd O O O O Nd Sm", "tags": "01110100000101101000111101010101000000001111011110100011100101011101100111221122212122111222121122112212222111121121112212121211122222121122112111111111111111111111", "positions_angstrom": [[0.079, 10.281, 7.53], [7.832, 0.951, 13.3], [7.132, 5.618, 10.846], [0.83, 3.679, 9.672], [1.404, 2.57, 7.326], [6.789, 3.28, 8.991], [5.028, 10.358, 6.894], [2.867, 2.865, 5.216], [10.083, 4.404, 7.55], [9.795, 4.608, 5.938], [2.537, 8.238, 8.298], [8.143, 2.75, 9.688], [1.362, 2.436, 5.705], [9.17, 8.938, 11.649], [4.389, 0.332, 10.782], [9.0, 10.304, 5.371], [7.825, 7.029, 10.416], [5.268, 10.115, 8.473], [1.043, 3.939, 8.126], [8.203, 4.44, 5.587], [8.68, 9.158, 9.073], [5.644, 6.055, 11.477], [2.018, 2.624, 12.808], [0.77, 8.946, 10.089], [4.459, 1.349, 6.591], [0.969, 10.06, 12.588], [0.972, 0.906, 5.314], [4.505, 8.19, 10.202], [0.024, 10.211, 5.892], [1.449, 4.75, 11.832], [4.045, 9.175, 6.361], [4.351, 2.041, 10.668], [6.815, 3.069, 7.37], [0.403, 8.743, 5.371], [2.076, 5.134, 7.731], [9.358, 0.05, 8.582], [3.682, 5.298, 7.953], [0.218, 3.483, 5.178], [10.279, 6.094, 5.488], [7.656, 1.917, 5.251], [4.384, 6.654, 10.661], [0.754, 7.413, 12.225], [7.891, 4.766, 11.943], [4.629, 2.489, 12.178], [0.621, 7.326, 6.111], [4.004, 5.562, 9.523], [2.764, 2.434, 10.428], [5.23, 9.641, 10.008], [6.681, 9.427, 10.671], [2.228, 7.192, 5.901], [0.305, 8.918, 11.686], [4.264, 2.882, 6.062], [7.805, 0.562, 6.116], [8.265, 0.832, 7.661], [9.083, 1.953, 10.724], [5.447, 2.511, 9.568], [6.763, 4.842, 9.447], [6.435, 10.212, 6.112], [4.238, 3.925, 7.319], [1.57, 6.296, 11.416], [4.31, 6.599, 7.2], [1.298, 6.483, 9.854], [3.308, 7.849, 6.91], [1.338, 3.175, 11.183], [1.126, 7.829, 8.962], [9.905, 0.899, 9.816], [7.058, 3.302, 5.799], [8.084, 8.621, 10.483], [3.179, 6.549, 11.77], [5.545, 3.432, 5.182], [0.199, 7.421, 7.696], [10.246, 2.702, 11.603], [4.474, 2.199, 17.16], [9.692, 2.208, 17.413], [4.198, 4.008, 21.656], [0.317, 4.011, 23.13], [5.426, 9.147, 18.927], [3.291, 5.876, 19.03], [5.614, 5.763, 21.173], [3.084, 5.758, 21.368], [2.758, 0.507, 23.179], [0.134, 8.152, 14.759], [6.862, 2.257, 22.756], [0.081, 5.767, 18.753], [8.336, 5.758, 21.368], [6.863, 9.257, 22.756], [6.57, 4.382, 18.739], [4.192, 7.556, 19.599], [1.812, 0.952, 18.382], [8.008, 7.506, 23.18], [5.567, 4.011, 23.128], [5.611, 2.261, 21.171], [3.182, 0.228, 16.566], [1.613, 9.256, 22.758], [7.4, 3.632, 15.909], [0.428, 6.509, 16.926], [1.613, 5.757, 22.759], [4.2, 7.508, 21.657], [9.807, 9.572, 17.052], [9.278, 7.231, 19.545], [1.613, 2.257, 22.756], [0.317, 0.511, 23.13], [2.326, 9.055, 17.269], [9.45, 4.008, 21.656], [9.449, 7.51, 21.656], [0.316, 7.512, 23.132], [0.362, 2.262, 21.173], [8.604, 5.808, 14.818], [9.74, 0.601, 19.49], [5.882, 2.22, 15.462], [7.411, 6.112, 19.31], [3.085, 9.257, 21.368], [1.454, 4.159, 18.452], [8.197, 3.572, 17.722], [8.008, 0.507, 23.179], [7.151, 0.605, 16.191], [8.378, 0.318, 17.807], [4.085, 4.007, 19.556], [2.758, 7.505, 23.181], [3.084, 2.26, 21.367], [6.273, 7.227, 18.295], [8.335, 9.259, 21.368], [6.099, 9.384, 15.285], [2.759, 4.007, 23.182], [1.617, 6.96, 19.199], [9.449, 0.509, 21.655], [9.264, 1.304, 13.973], [5.287, 2.4, 19.018], [4.598, 0.528, 19.502], [4.198, 0.509, 21.655], [5.566, 0.512, 23.129], [0.364, 5.762, 21.174], [8.335, 2.259, 21.366], [5.566, 7.511, 23.132], [9.326, 7.24, 15.882], [0.363, 9.261, 21.172], [4.968, 9.647, 17.061], [4.915, 7.718, 14.994], [6.864, 5.757, 22.758], [5.614, 9.261, 21.173], [4.704, 0.653, 14.892], [9.469, 4.042, 19.484], [8.009, 4.007, 23.181], [0.496, 2.244, 18.993], [6.015, 6.084, 16.119], [8.777, 3.852, 13.785], [7.451, 8.077, 15.956], [7.095, 10.069, 13.643], [2.348, 7.431, 15.512], [4.761, 3.892, 14.958], [6.959, 2.256, 13.763], [2.574, 9.71, 14.82], [2.752, 3.725, 16.315], [8.538, 5.656, 17.642], [7.282, 9.652, 18.858], [1.916, 1.601, 15.65], [0.804, 9.272, 18.816], [3.168, 0.657, 13.039], [2.318, 5.203, 14.683], [3.784, 5.847, 17.15], [8.068, 1.176, 11.704], [7.17, 1.98, 18.462], [0.249, 10.412, 14.92], [3.558, 4.38, 13.029]]}, "notes_on_the_results": {"known_limit": "Where our DFT code holds a lanthanide's 4f shell in the core, it uses pslibrary's PAW files with an added f projector. That projector was set by agreement with VASP, so a repeat in VASP isn't wholly independent. "}, "run_times": ["melt and quench of 2 cells with the learned potential PET-MAD, 64 runs (164 atoms): 2,916 to 4,838 s each on 4 vCPUs (AMD EPYC, Intel Xeon).", "r²SCAN relaxation in our DFT code, 128 runs (164 atoms): 154 to 1,115 s each on 16 vCPUs (AMD EPYC, Intel Xeon).", "HSE06 single point in our DFT code, 4 runs (164 atoms): 474 to 1,267 s each on 16 vCPUs (AMD EPYC, Intel Xeon)."]}